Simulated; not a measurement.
{"formula": "Cs(UO2)2(C2O4)2(OH)·H2O", "space_group": "P2_1/m", "property": "a calculation that gave no result", "of": {"calculation": "Bader's analysis"}, "method": {"name": "Bader's analysis, for the crystal as relaxed in r²SCAN+U (U = 1 eV on uranium)", "program": "dft"}, "notes": ["The remaining notes are on the crystal's structure and ground state.", "In our tests on UO₂, CeO₂ and CeF₃, the gap in r²SCAN+U was about 1 to 3 eV too narrow (against the measured gaps in Chen and Kaltsoyannis, J. Phys. Chem. C 126, 11426, 2022; Lukens et al., Chemical Science, 2023; and Itoh et al., Journal of Luminescence, 2009).", "With spin–orbit coupling a gap in r²SCAN+U is usually too narrow, so it needn't be nearer the real one than the gap without."], "caution": "The crystal's structure or ground state is in some doubt; see the notes after the results.", "structure": {"cell": {"a": 5.544, "b": 13.851, "c": 9.503, "beta": 97.91}, "sites": [["Cs", "2e", 0.0686, 0.25, 0.1418], ["U", "4f", 0.2831, 0.5891, 0.2619], ["H", "2e", 0.4416, 0.25, 0.6411], ["H", "4f", 0.3333, 0.6956, 0.623], ["C", "4f", 0.0164, 0.5474, 0.5414], ["C", "4f", 0.4648, 0.0508, 0.0216], ["O", "2e", 0.5965, 0.25, 0.3217], ["O", "2e", 0.603, 0.25, 0.6943], ["O", "4f", -0.0033, 0.1245, 0.8379], ["O", "4f", 0.0692, 0.0517, 0.3439], ["O", "4f", 0.1277, 0.6136, 0.4863], ["O", "4f", 0.3412, 0.0558, 0.1221], ["O", "4f", 0.433, 0.0578, 0.6391], ["O", "4f", 0.4626, 0.6197, 0.0472]], "relaxed_in": "r²SCAN+U (U = 1 eV on uranium)", "starting_structure": "a calculated one from the Materials Project"}, "ground_state": {"method": "r²SCAN+U", "program": "dft", "energy_above_hull_meV_per_atom": 64, "magnetic_order": "none"}, "notes_on_the_results": {"notes": ["The DFT code has no result, since this run didn't finish.", "The remaining notes are on the crystal's structure and ground state.", "The ground state's band edges weren't searched for again with spin–orbit coupling, so its gap with that may be too wide."]}, "run_times": {"this_calculation": ["r²SCAN+U single point with Bader charges, stopped by an error, 3 runs (48 atoms, 56 k-points): 1.8 to 5.4 min each on 16 vCPUs, summing to 11 min."]}}